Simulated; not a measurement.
{"formula": "Ag3Sc(AsO4)2", "space_group": "C2/m", "property": "refractive index and optical absorption", "method": {"name": "r²SCAN by independent particles, moved to HSE06's gap, without excitons, local fields, phonons or spin–orbit coupling", "program": "dft", "known_error": "In our tests on 54 crystals with direct gaps over 1.2 eV, it missed the refractive index measured below the gap by 3% on average, while Abbe numbers were about a quarter too high, and absorption near the edge was often only half the measured."}, "notes": ["The onsets share the error of HSE06's gap. In our tests on 80 compounds of Cu or Ag, HSE06 missed the measured gap by 0.35 eV on average, and was usually too narrow.", "The remaining notes are on the crystal's structure and ground state.", "r²SCAN puts Cu's and Ag's filled d levels too high, so such a compound's gap is typically 0.8 to 1.5 eV too narrow, and can close."], "values": {"refractive_index_at_long_wavelengths": 1.95, "electronic_permittivity": 3.79, "refractive_index_at_589_nm": 1.99, "refractive_index_at_589_nm_by_polarisation": {"along b": 1.97, "at 41° from c": 1.99, "at 37° from a": 2.01}, "birefringence_at_long_wavelengths": 0.036, "birefringence_at_589_nm": 0.039, "abbe_number": 27, "onset_of_direct_absorption_at_1_per_μm_eV": 3.6, "onset_above_band_gap_eV": 0.96, "onset_of_direct_absorption_at_10_per_μm_eV": 4.68, "direct_absorption_at_589_nm_per_μm": 0, "efficiency_of_an_ideal_solar_cell_0.5_μm_thick_by_direct_absorption_percent": 1.7}, "structure": {"cell": {"a": 9.068, "b": 5.736, "c": 7.207, "beta": 94.28}, "sites": [["Ag", "2a", 0, 0, 0], ["Ag", "4i", 0.3265, 0, 0.8006], ["Sc", "2c", 0, 0, 0.5], ["As", "4i", 0.3407, 0, 0.2904], ["O", "4i", 0.2281, 0, 0.4659], ["O", "4i", 0.2403, 0, 0.0852], ["O", "8j", 0.0442, 0.2647, 0.7003]], "relaxed_in": "r²SCAN", "starting_structure": "a calculated one, made by putting other elements into a structure from the Materials Project or the Crystallography Open Database and relaxing it with the learned potential PET-OMat"}, "ground_state": {"method": "r²SCAN", "program": "dft", "energy_above_hull_meV_per_atom": 17, "magnetic_order": "none"}, "notes_on_the_results": {"notes": ["Every transition is moved up by 1.22 eV, which makes the least direct gap 2.84 eV, as in HSE06. The band gap in HSE06 is 2.64 eV, and without phonons nothing is absorbed between the two.", "The transition across r²SCAN's least direct gap, at Γ, is forbidden or nearly so: its Kane energy 2|p|²/m is under 0.01 eV. The first transition at that point whose mean Kane energy is 1 eV or more lies 2.79 eV higher.", "Direct absorption that is under 1 per μm, but can still matter in a thick piece, begins at the least direct gap of 2.84 eV.", "Some polarisation reaches 1 per μm at 3.26 eV, and at 3.73 eV all of them do, a spread of 0.48 eV. The first polarisation lies at 4° from c and the last at 3° from a, 79° apart.", "Up to 10 eV, the mean ε₂, smoothed by 0.1 eV, has a peak of 4.0 at 8.7 eV.", "Sunlight (AM1.5G) offers 4.6 mA/cm² above the band gap of 2.64 eV, of which a film 500 nm thick on a mirror, with no reflection at its front, absorbs 0.8 by direct transitions. With only the radiative loss of a perfect absorber with that gap, a film's efficiency would be 1.7%."]}, "run_times": {"this_property": ["HSE06 single point with band energies (14 atoms, 75 k-points, bands at 5 k-points): 34 s on 16 vCPUs (AMD EPYC).", "r²SCAN single point with independent-particle optics, 2 runs (14 atoms, 84 k-points): 21 s (1 k-point for the optics, 26 empty bands) and 5.0 min (47 empty bands, k·p interpolation between the k-points) on 4 vCPUs (AMD EPYC).", "Together these used 30 vCPU-minutes."]}}